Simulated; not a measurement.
{"formula": "Sr6Pd3Ga", "space_group": "P2_1/m", "property": "plasma frequency and Fermi velocity", "method": {"name": "r²SCAN", "program": "The DFT code and BoltzTraP2 26.3.1", "known_error": "In our tests on 28 metals, its plasma frequencies missed the measured ones by 13% in the median and were mostly too high, most of all in the magnets Fe and FeSn, at 1.7 and 2.6 times the measured."}, "notes": ["BoltzTraP2 interpolated the bands from 1705 irreducible k-points. The sums over the Fermi surface are at 300 K, without spin–orbit coupling. The plasma frequency is Drude's, unscreened. All electrons are taken to have one mean free path λ, which isn't calculated. Correlations that make electrons heavier are left out."], "structure": {"cell": {"a": 11.186, "b": 4.436, "c": 14.889, "beta": 111.18}, "sites": [["Sr", "2e", -0.0041, 0.25, 0.3875], ["Sr", "2e", 0.0635, 0.25, 0.9074], ["Sr", "2e", 0.3754, 0.25, 0.5835], ["Sr", "2e", 0.6503, 0.25, 0.1752], ["Sr", "2e", 0.6617, 0.25, 0.9064], ["Sr", "2e", 0.7528, 0.25, 0.6781], ["Pd", "2e", 0.1736, 0.25, 0.1601], ["Pd", "2e", 0.4133, 0.25, 0.9743], ["Pd", "2e", 0.8224, 0.25, 0.5], ["Ga", "2e", 0.4158, 0.25, 0.2686]], "relaxed_in": "r²SCAN", "starting_structure": "a calculated one from the Alexandria database"}, "values": {"plasma_frequency_eV": 1.76, "rms_fermi_velocity_1e5_m_per_s": 2.81, "resistivity_times_mean_free_path_1e-16_ohm_m2": 49.8, "lowest_plasma_frequency_eV": 1.32, "highest_plasma_frequency_eV": 2.15, "resistivity_times_mean_free_path_along_best_axis_1e-16_ohm_m2": 36.5, "resistivity_times_mean_free_path_along_worst_axis_1e-16_ohm_m2": 78.4}, "ground_state": {"method": "r²SCAN", "program": "dft", "energy_above_hull_meV_per_atom": 82, "magnetic_order": "none"}, "notes_on_the_results": {"notes": ["The plasma frequency is 2.15 eV along b, 1.70 at 13° from the normal to the bc plane and 1.32 at 13° from c, with a root mean square of 1.76. On their own k-mesh, these sums have 0.52 states per eV and atom at the Fermi level.", "The resistivity times λ is 36.5 × 10⁻¹⁶ Ω m² along b, 49.7 at 7° from the normal to the bc plane and 78.4 at 7° from c, with a harmonic mean of 49.8."]}, "run_times": {"this_property": ["r²SCAN single point with band energies, 11 runs (20 atoms, 72 k-points): from 20 s (bands at 95 k-points) to 4.5 min (bands at 640 k-points) on 16 vCPUs, summing to 28 min.", "BoltzTraP2, band interpolation and Boltzmann transport, 5 runs (20 atoms): from 3 s (11 bands, 95 irreducible k-points) to 14 s (11 bands, 1,705 irreducible k-points) on 4 vCPUs (Intel Xeon), summing to 32 s.", "Together these used 7.6 vCPU-hours."]}}